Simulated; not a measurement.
{"formula": "CoFeP4O12", "space_group": "C2/c", "property": "band gap", "method": {"name": "HSE06, without phonons or spin–orbit coupling", "program": "dft", "known_error": "In our tests on 44 magnetic insulators of 3d metals, HSE06 missed the measured gap, mostly an edge of absorption, by 0.7 eV on average, and was usually too wide."}, "notes": ["Whether the gap is direct is judged in the zone of the magnetic cell, which is twice as large as the crystal's primitive cell and folds its bands.", "Excitations within a partly filled d shell can absorb light far below this gap.", "The remaining notes are on the crystal's structure and ground state.", "r²SCAN+U can choose the wrong magnetic order, or give one to a crystal that really has none."], "values": {"band_gap_eV": 3.46, "gap_type": "direct", "least_direct_gap_eV": 3.46, "sizes_of_the_largest_moments_within_atomic_spheres_μB": {"Fe": 3.48, "Co": 2.64}}, "structure": {"cell": {"a": 11.861, "b": 8.359, "c": 9.96, "beta": 118.56}, "sites": [["Co", "4c", 0.25, 0.25, 0], ["Fe", "4e", 0, 0.5524, 0.25], ["P", "8f", 0.01, 0.2348, 0.4773], ["P", "8f", 0.195, 0.0065, 0.6968], ["O", "8f", 0.0344, 0.3757, 0.4069], ["O", "8f", 0.0482, 0.2561, 0.918], ["O", "8f", 0.0756, 0.1093, 0.1538], ["O", "8f", 0.142, 0.1399, 0.5658], ["O", "8f", 0.2044, 0.4168, 0.824], ["O", "8f", 0.2322, 0.0761, 0.8479]], "relaxed_in": "r²SCAN+U (U = 2.3 eV on Co and 2.5 eV on Fe)", "starting_structure": "a guess, made by putting other elements into another crystal's structure, and relaxing or resizing it with learned potentials"}, "ground_state": {"method": "r²SCAN+U", "program": "dft", "energy_above_hull_meV_per_atom": 0, "band_gap_eV": 2.57, "magnetic_order": "antiferromagnetic"}, "run_times": {"this_property": ["HSE06 single point with band energies (72 atoms, 8 k-points, bands at 5 k-points, spin-polarised): 3.1 min on 32 vCPUs (AMD EPYC)."]}}